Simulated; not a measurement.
{"formula": "Ba3Sr7Ga4", "space_group": "C2/m", "property": "Bader charges", "method": {"name": "r²SCAN, with Bader's analysis of an all-electron density by linearised augmented plane waves (LAPW), on the structure that was relaxed by PAW", "program": "The DFT code, after a first analysis in the DFT code", "known_error": "LAPW is used since a first analysis by PAW showed a very flat density between the atoms. There a small change of the density can create, remove or multiply the electrons outside the atoms, and the DFT code warns that even a small error or strain can change an atom's charge by over 1 e. We give no figure for LAPW's own error, and these values are for one functional, one volume and one k-mesh, and for its default basis. A larger basis can still change or remove a faint maximum."}, "notes": ["Sites are numbered by element in the order of the structure's list, and are given only where an element's atoms differ by 0.05 e or more.", "A Bader charge is not an oxidation state: in a salt it's usually smaller, and in an alloy it also counts how the atoms share the space.", "Our own script averages the atoms' charges, and gives any maximum of the density on a bond between two like atoms of a non-metal or metalloid to those atoms.", "Electrons between the atoms, as in an electride, count as an atom's unless the density has a maximum there."], "caution": "The crystal's structure or ground state is in some doubt; see the notes after the results.", "values": {"mean_charges_e": {"Ba": 0.98, "Sr": 1.02, "Ga": -2.47}, "charges_of_unlike_sites_e": {"Ba1": 1.13, "Ba2": 0.91, "Sr1": 0.69, "Sr2": 1.07, "Sr3": 1.14, "Sr4": 1.01, "Ga1": -2.55, "Ga2": -2.39}, "mean_basin_volumes_Å3": {"Ba": 38.5, "Sr": 29.3, "Ga": 62.7}, "electrons_outside_the_atoms_per_formula_unit": 0.2}, "structure": {"cell": {"a": 19.64, "b": 5.579, "c": 12.918, "beta": 125.46}, "sites": [["Ba", "2a", 0, 0, 0], ["Ba", "4i", 0.3074, 0, 0.2888], ["Sr", "2c", 0, 0, 0.5], ["Sr", "4i", 0.171, 0, 0.4098], ["Sr", "4i", 0.305, 0, 0.9587], ["Sr", "4i", 0.4905, 0, 0.7321], ["Ga", "4i", 0.1024, 0, 0.8292], ["Ga", "4i", 0.3187, 0, 0.7208]], "relaxed_in": "r²SCAN", "starting_structure": "a calculated one from the Alexandria database"}, "ground_state": {"method": "r²SCAN", "program": "dft", "energy_above_hull_meV_per_atom": null, "magnetic_order": "ferromagnetic"}, "notes_on_the_results": {"notes": ["The density has maxima away from the nuclei, whose 0.20 electrons per formula unit belong to no atom.", "Those maxima are faint: on the way to a nearby nucleus the density falls by at most 0.11%. The charges of a formula unit's atoms add up to the electrons outside the atoms, and so depend on them too.", "No other run in this record confirms LAPW's figures.", "The LAPW run was spin-polarised, and its cell of 14 atoms ended with an absolute magnetisation of 3.87 μB, for the first analysis's 3.85.", "The remaining notes are on the crystal's structure and ground state.", "DFT often gives a metal weak moments that the real one lacks, so this one's may not be real."]}, "run_times": {"this_property": ["r²SCAN single point with Bader charges (14 atoms, 192 k-points, spin-polarised): 2.3 min on 16 vCPUs (AMD EPYC).", "r²SCAN all-electron LAPW single point with Bader charges (14 atoms, 192 k-points, spin-polarised): 10 min on 16 vCPUs (Intel Xeon).", "Together these used 3.4 vCPU-hours."]}}